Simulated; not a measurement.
{"formula": "SrBi2O6", "space_group": "P-31m", "property": "band gap under pressure", "method": {"name": "r²SCAN, from cells of slightly less and more volume with the shape and atoms relaxed, at 0 K", "program": "dft", "known_error": "In our tests of r²SCAN on nine mostly stiff crystals without moments, the gap's dE/d ln V was on average 1.0 eV from the measured one and its dE/dP 7 meV per GPa, though a soft crystal's error per GPa can be many times that."}, "notes": ["The slopes leave out spin–orbit coupling, which can change them.", "The remaining notes are on the crystal's structure and ground state.", "The gap in r²SCAN is typically 20 to 30% too narrow, by our tests."], "caution": "The crystal's structure or ground state is in some doubt; see the notes after the results.", "structure": {"cell": {"a": 5.571, "c": 5.368}, "sites": [["Sr", "1a", 0, 0, 0], ["Bi", "2d", "1/3", "2/3", 0.5], ["O", "6k", 0.3707, 0, 0.283]], "relaxed_in": "r²SCAN", "starting_structure": "a measured one from the Crystallography Open Database"}, "values": {"gap_slope_with_pressure_meV_per_GPa": 29.9, "gap_slope_with_log_volume_eV": -2.2, "least_direct_gap_slope_with_log_volume_eV": -2.29, "hydrostatic_bulk_modulus_GPa": 73.4}, "ground_state": {"method": "r²SCAN", "program": "dft", "energy_above_hull_meV_per_atom": 21, "band_gap_eV": 1.77, "band_gap_with_spin_orbit_eV": 1.81, "magnetic_order": "none"}, "notes_on_the_results": {"notes": ["With 2% less and more volume (steps of 0.02 in ln V), and the shape and atoms relaxed, the pressure changes by +1.53 and −1.41 GPa, which is a bulk modulus of 73.4 GPa. Each 1% of volume changes a by 0.14% and c by 0.71%.", "The r²SCAN gap changes by +44 meV when squeezed and by −44 meV when stretched, so dE/d ln V is −2.20 eV and dE/dP is 29.9 meV per GPa.", "The least direct gap changes by +46 meV when squeezed and by −46 meV when stretched, so its dE/d ln V is −2.29 eV and its dE/dP is 31.2 meV per GPa.", "The remaining notes are on the crystal's structure and ground state.", "Learned potentials relaxed some other structures of this formula and put them higher, and DFT didn't calculate them, so one may still be lower."]}, "run_times": {"this_property": ["r²SCAN relaxation in a fixed cell, 5 runs (9 atoms, 7×7×7 k-mesh): from 5 s (3 steps) to 17 s (2 steps) on 16 vCPUs, summing to 41 s.", "r²SCAN single point with band energies, 3 runs (9 atoms, 80 k-points, bands at 40 k-points): 3 s each on 4 vCPUs (AMD EPYC), summing to 9 s.", "Together these used 12 vCPU-minutes."]}}